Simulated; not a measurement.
{"formula": "AgCuIn2S4", "space_group": "I-42m", "property": "point defect", "of": {"defect": "Sr on Ag's site"}, "method": {"name": "r²SCAN supercell at one k-point, searched from several starting structures in PBEsol, corrected for its size, and set against HSE06's band edges", "program": "VASP 6.6.1, with our DFT code for the band edges and the permittivity, and pydefect 0.10.1 for the correction"}, "notes": ["Only the nearest neighbours are listed, so longer bonds may be left out.", "The remaining notes are on the crystal's structure and ground state.", "r²SCAN puts Cu's and Ag's filled d levels too high, so such a compound's gap is typically 0.6 to 1.1 eV too narrow, and can close."], "caution": "Some of these results are doubtful; see the notes after them.", "structure": {"cell": {"a": 5.681, "c": 11.296}, "sites": [["Ag", "2a", 0, 0, 0], ["Cu", "2b", 0, 0, 0.5], ["In", "4d", 0, 0.5, 0.25], ["S", "8i", 0.2316, 0.2316, 0.3803]], "relaxed_in": "r²SCAN", "starting_structure": "a calculated one from the Alexandria database"}, "values": {"host_band_gap_eV": 1.08, "stable_charges": [1, 0], "transition_levels": [{"charges": "+1/0", "above_valence_band_eV": 1.07, "below_conduction_band_eV": 0.01, "kind": "shallow donor"}], "formation_energy_with_fermi_level_at_valence_band_top_eV": {"+1": 0.65, "0": 1.72}, "formation_energy_with_fermi_level_in_mid_gap_eV": 1.19, "growth_for_these_energies": {"favours_the_defect": "most", "chemical_potentials_from_elements_at_0_K_eV": {"Sr": -4.44, "Ag": 0.0}, "in_equilibrium_with": ["the phases into which the crystal would decompose, in its place", "elemental Ag", "solid AgInS₂ from the Materials Project", "solid SrIn₂S₄ from the Materials Project"]}}, "ground_state": {"method": "r²SCAN", "program": "our DFT code", "energy_above_hull_meV_per_atom": 6, "magnetic_order": "none"}, "notes_on_the_results": {"notes": ["Charges from +1 to −1 were calculated, in a supercell of 48 atoms whose images lie 10.6 Å apart. There, at one mean-value k-point, away from Γ, VASP relaxed eleven defect structures with PBEsol, and then, with r²SCAN, the best at each charge that the defect held. A relaxation stops, often at its first step in the second functional, once it is predicted to gain under 4 meV more in the first or 8 meV in the second, and that gain is counted. One that runs out of steps may have up to 50 meV left. The size correction (after Kumagai and Oba) uses a static permittivity of 9.9 to 11.2 by axis, from our DFT code's perturbation theory with r²SCAN. That functional gives this crystal a direct gap of only 0.31 eV, so the permittivity is a rough one, from a coarse k-mesh that avoids the points of high symmetry.", "Aligned by the mean electrostatic potential, HSE06's valence-band top lies 0.63 eV below r²SCAN's, and its conduction-band bottom 0.13 eV above r²SCAN's, whose gap is 0.32 eV with the supercell's settings. Unless it is said below, a deep level stays put while those edges move, so its depth changes by that edge's shift.", "The level (+1/0) is shallow: no deeper state of its electron was found by a search that began in PBEsol, and a hydrogen-like model with a calculated band mass of 0.12 free-electron masses binds it by roughly 0.014 eV.", "At a charge of +1, it has 4 S at 2.79 Å, where Ag had 4 S at 2.55 Å.", "These energies put the crystal 6 meV per atom above its competing phases of other formulas, which is within the functional's error, so it is taken as level with them, which narrows the chemical potentials' range or fixes them.", "At a charge of −1 the extra electrons spread widely from each of the search's usual starting structures that settled in PBEsol, whose conduction band lies too low. So four distorted starting structures were relaxed again at a k-point where that band lies 0.58 eV higher. The lowest structure that kept those electrons localised was relaxed in r²SCAN at the usual k-point, and kept them there too.", "With the Fermi level at the valence-band top, the formation energy is 4.13 eV at a charge of −1. By these runs that charge is never stable, and in a larger cell the defect may not keep it."], "on_the_method": {"known_error": "Twenty donors' levels were 0.15 eV from measured ones on average, but the seven deeper than 0.1 eV were 0.4 off and the worst 1.4; formation energies were 0.5 eV off for Schottky and Frenkel pairs, nearly all in halides, and a like calculation of neutral oxygen vacancies was 0.8 eV off."}}, "run_times": {"this_property": ["Our DFT code, r²SCAN single point (8 atoms, 75 k-points): 7 s on 4 vCPUs (AMD EPYC).", "Our DFT code, HSE06 single point (8 atoms, 75 k-points): 29 s on 16 vCPUs (AMD EPYC).", "Our DFT code, r²SCAN single point with band energies (8 atoms, 5×5×5 k-mesh, bands at 4 k-points): 8 s on 4 vCPUs (AMD EPYC).", "Our DFT code, r²SCAN DFPT permittivity and Born charges with their ground state (8 atoms, 75 k-points): 9.4 min on 4 vCPUs (AMD EPYC).", "Our DFT code, r²SCAN DFPT Γ-point phonons with their ground state (8 atoms, 75 k-points): 7.6 min on 16 vCPUs (AMD EPYC).", "pydefect, finite-size charge corrections, 11 runs: 2 to 4 s each on 4 vCPUs (AMD EPYC), summing to 29 s.", "Its runs, timed or not, include those on the perfect crystal, and any on an element, but not those behind its hull of competing phases."]}}